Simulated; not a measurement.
{"formula": "YNbN2", "space_group": "P6_3/mmc", "property": "Seebeck coefficient against doping and temperature", "of": {"carriers": "holes"}, "method": {"name": "Boltzmann equation at a constant relaxation time, on HSE06's bands with spin–orbit coupling, as our own script fitted them to its levels and r²SCAN's", "program": "The DFT code and BoltzTraP2 26.3.1", "known_error": "In our tests on five undoped semimetals at 300 K, it had the wrong sign in two, and missed the measured coefficients by 8 to 79 μV/K, while it gave another, Fe₂VAl, a false gap of about 1 eV. In later tests with the DFT code on ScAs and WSi₂, whose bands overlap by over 1 eV, it had the right signs, and missed their small coefficients by up to 7 μV/K. In our tests on 16 doped crystals with gaps under 1 eV in r²SCAN, it missed 66 measured coefficients by 20 μV/K in the median, and nine in ten by under 70. Our checks add no k-points between the lines that a note describes, so a value can occasionally be off by several times what they show, above all where many bands cross near an edge, as in a supercell."}, "notes": ["The undoped values hang on the gap, and the coefficient above all on the assumption that electrons and holes have the same relaxation time. At 300 K they hold only for a perfect crystal, since a real one's defects can outnumber so few carriers.", "Each mass is that of one parabolic band with as many holes and the same conductivity or Seebeck coefficient. Those are of the holes alone, and count the undoped crystal's own among them.", "The values without an axis are for grains of all orientations side by side.", "While one sign of carrier conducts, the coefficient depends on how the relaxation time changes with energy, and not on its length. The second set of values has scattering in proportion to the density of states, which in doped crystals missed measurements by more, nearly always falling short, and sometimes had the wrong sign.", "The highest power factor is sought among the dopings of 10¹⁷ to 10²¹ per cm³ that give the coefficient the carriers' own sign, and leave the Fermi level within 0.5 eV of the gap.", "Doping only moves the Fermi level in the static crystal's bands, which is crude at 10²¹ per cm³. Phonon drag and polarons are left out, and whether the crystal can be so doped or so heated isn't calculated."], "caution": "Some of these results are doubtful; see the notes after them.", "structure": {"cell": {"a": 3.188, "c": 11.062}, "sites": [["Y", "2a", 0, 0, 0], ["Nb", "2c", "1/3", "2/3", 0.25], ["N", "4f", "1/3", "2/3", 0.632]], "relaxed_in": "r²SCAN", "starting_structure": "a calculated one, made by putting other elements into a structure from the Materials Project or the Crystallography Open Database and relaxing it with the learned potential PET-OMat"}, "values": {"net_doping_per_cm3": [1e+18, 1e+19, 1e+20, 1e+21], "seebeck_coefficient_microvolt_per_K": {"300 K": [308, 134, 39, null], "600 K": [244, 213, 77, null], "900 K": [63, 194, 113, null]}, "seebeck_coefficient_with_scattering_by_density_of_states_microvolt_per_K": {"300 K": [254, 85, 8, null], "600 K": [290, 154, 25, null], "900 K": [200, 179, 46, null]}, "seebeck_coefficient_by_axis_microvolt_per_K": {"a": {"300 K": [307, 133, 38, null], "600 K": [306, 213, 75, null], "900 K": [166, 223, 110, null]}, "c": {"300 K": [324, 153, 60, null], "600 K": [-291, 224, 116, null], "900 K": [-346, -100, 158, null]}}, "conductivity_over_relaxation_time_1e18_per_ohm_m_s": {"300 K": [0.18, 1.7, 11, null], "600 K": [0.25, 1.5, 11, null], "900 K": [0.98, 1.6, 9.9, null]}, "conductivity_over_relaxation_time_by_axis_1e18_per_ohm_m_s": {"a": {"300 K": [0.27, 2.4, 16, null], "600 K": [0.33, 2.1, 15, null], "900 K": [1.2, 2.2, 14, null]}, "c": {"300 K": [0.018, 0.17, 2.0, null], "600 K": [0.078, 0.19, 2.1, null], "900 K": [0.59, 0.43, 2.1, null]}}, "undoped_seebeck_coefficient_microvolt_per_K": {"300 K": 216, "600 K": 82, "900 K": 32}, "undoped_seebeck_coefficient_with_scattering_by_density_of_states_microvolt_per_K": {"300 K": 562, "600 K": 290, "900 K": 196}, "undoped_seebeck_coefficient_by_axis_microvolt_per_K": {"a": {"300 K": 436, "600 K": 223, "900 K": 146}, "c": {"300 K": -700, "600 K": -452, "900 K": -361}}, "undoped_conductivity_over_relaxation_time_1e18_per_ohm_m_s": {"300 K": 0.0023, "600 K": 0.18, "900 K": 0.95}, "undoped_conductivity_over_relaxation_time_by_axis_1e18_per_ohm_m_s": {"a": {"300 K": 0.0027, "600 K": 0.21, "900 K": 1.1}, "c": {"300 K": 0.0013, "600 K": 0.11, "900 K": 0.64}}, "undoped_carriers_of_each_sign_per_cm3": {"300 K": 8300000000000000.0, "600 K": 7.6e+17, "900 K": 4.6e+18}, "fermi_level_below_the_valence_band_top_eV": {"300 K": [-0.03, 0.06, 0.25, null], "600 K": [-0.1, 0.02, 0.24, null], "900 K": [-0.1, -0.03, 0.21, null]}, "conductivity_mass_in_electron_masses": {"300 K": [0.15, 0.17, 0.25, null], "600 K": [0.18, 0.19, 0.26, null], "900 K": [0.22, 0.22, 0.29, null]}, "seebeck_mass_in_electron_masses": {"300 K": [0.23, 0.24, 0.28, null], "600 K": [0.25, 0.26, 0.29, null], "900 K": [0.27, 0.27, 0.3, null]}, "highest_power_factor_over_relaxation_time_1e10_W_per_m_K2_s": {"300 K": 3.0, "600 K": 7.8, "900 K": 13}, "doping_at_that_power_factor_per_cm3": {"300 K": 9e+18, "600 K": 3e+19, "900 K": 7e+19}, "seebeck_coefficient_at_that_power_factor_microvolt_per_K": {"300 K": 138, "600 K": 139, "900 K": 136}, "gap_of_these_bands_eV": 0.35}, "ground_state": {"method": "r²SCAN", "program": "dft", "energy_above_hull_meV_per_atom": 0, "magnetic_order": "none"}, "notes_on_the_results": {"notes": ["The bands are r²SCAN's, corrected by a fit to HSE06's own levels at 50 k-points. Near the edges the fit misses a point that is left out of it by about 2 meV, on average.", "The bands have a gap of 0.35 eV, against a gap of 0.07 eV in r²SCAN with spin–orbit coupling.", "Within 0.3 eV of their top, the valence bands have maxima at Γ (one valley).", "The sums count the calculated bands' states within 1.2 eV of the band edges, with BoltzTraP2's limit on the Fermi function's argument (fd._FD_XMAX) set to 60. For the second set, our script finds the mean squared velocity at each energy in bins of 0.005 meV, on up to eight randomly shifted k-meshes.", "BoltzTraP2 interpolated the bands from 343 k-points that symmetry leaves distinct, and misses further points near the edges by about 2 meV. The crystal's lattice planes lie up to 11.1 Å apart, so each k-point near a band edge was put on a line of 16 across the zone, at right angles to those planes. As a check, the sums were repeated with lines of half as many, and with a Fourier series that is smoother from one line to the next, each time with other random shifts. That changes the given tables of Seebeck coefficients and conductivities by 5% or less, with a coefficient's size taken as at least 86 μV/K and at most 500.", "The undoped crystal's own electrons and holes change the coefficient by 10 μV/K or more up to 10¹⁸ per cm³ at 600 K and up to 10¹⁹ at 900 K, and the second set's often at heavier doping and lower temperature too. Those values hang on the gap, and on giving electrons and holes the same relaxation time.", "A null Seebeck coefficient at one doping is where the Fermi level would lie over 0.5 eV beyond the gap, which wasn't calculated.", "The remaining notes are on the crystal's structure and ground state.", "In r²SCAN, a gap as narrow as this crystal's is often half the real one, or less."]}, "run_times": {"this_property": ["r²SCAN+SOC single point with band energies, 6 runs (8 atoms, 676 k-points): from 8 s (bands at 14 k-points) to 15 s (bands at 8 k-points) on 16 vCPUs, summing to 66 s.", "Gaussian-process model of a hybrid's correction to the bands, 3 runs: 1 s each on 4 vCPUs (AMD EPYC), summing to 3 s.", "HSE06+SOC single point with band energies, 2 runs (8 atoms, 72 k-points, light settings): 53 s (bands at 16 k-points) and 65 s (bands at 20 k-points) on 16 vCPUs (Intel Xeon).", "r²SCAN+SOC single point with band energies, 2 runs (8 atoms, 676 k-points, bands at 107 k-points): 13 s each on 16 vCPUs (Intel Xeon).", "BoltzTraP2, band interpolation and Boltzmann transport, 3 runs (8 atoms, 6 bands): from 28 s to 49 s (both of those: 343 irreducible k-points) on 4 vCPUs (AMD EPYC), summing to 2.0 min.", "BoltzTraP2, band interpolation and search for valleys (8 atoms, 6 bands, 135 irreducible k-points): 21 s on 4 vCPUs (AMD EPYC).", "Together these used 66 vCPU-minutes."]}}